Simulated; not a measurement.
{"formula": "Cu2GeS3", "space_group": "Cc", "property": "point defect", "of": {"defect": "Mn on Cu's site", "site": ["Cu", "4a", 0.0043, 0.2521, 0.4993]}, "method": {"name": "DD-RSH-CAM supercell at one k-point, with the atoms held where r²SCAN left them after a search in PBEsol, and corrected for its size", "program": "VASP 6.6.1, with our DFT code for the band gap and the permittivities, and pydefect 0.10.1 for the correction", "known_error": "Only four levels of V to Ni in semiconductors were checked, which were 0.5 eV from measured ones on average and up to 1.2."}, "notes": ["Those differ slightly, which adds to the error of any difference between the runs, and can by itself fail a check.", "Where Mn has a partly filled d or f shell, its levels are less sure, since its structures and spins are r²SCAN's, and a hybrid too can misplace such a shell.", "Only the nearest neighbours are listed, so longer bonds may be left out.", "The remaining notes are on the crystal's structure and ground state.", "r²SCAN puts Cu's and Ag's filled d levels too high, so such a compound's gap is typically 0.6 to 1.1 eV too narrow, and can close."], "caution": "Some of these results are doubtful; see the notes after them.", "values": {"host_band_gap_eV": 1.5, "stable_charges": [1, 0], "further_charges_may_be_stable": true, "transition_levels": [{"charges": "+1/0", "above_valence_band_eV": null, "below_conduction_band_eV": null}]}, "structure": {"cell": {"a": 6.423, "b": 11.211, "c": 6.443, "beta": 109.05}, "sites": [["Cu", "4a", 0, 0.0848, 0], ["Cu", "4a", 0.0043, 0.2521, 0.4993], ["Ge", "4a", 0.02, 0.4126, 0.0186], ["S", "4a", 0.3796, 0.0824, 0.1328], ["S", "4a", 0.3807, 0.2471, 0.6259], ["S", "4a", 0.384, 0.4155, 0.1243]], "relaxed_in": "r²SCAN", "starting_structure": "a calculated one from the Materials Project"}, "ground_state": {"method": "r²SCAN", "program": "our DFT code", "energy_above_hull_meV_per_atom": 9, "magnetic_order": "none"}, "notes_on_the_results": {"notes": ["Charges from +4 to −2 were calculated, in a supercell of 48 atoms whose images lie 9.8 Å apart. There, at one mean-value k-point, away from Γ, VASP relaxed 38 defect structures with PBEsol, and then, with r²SCAN, the best at each charge that the defect held. A relaxation stops, often at its first step in the second functional, once it is predicted to gain under 4 meV more in the first or 8 meV in the second, and that gain is counted. One that runs out of steps may have up to 50 meV left. The size correction (after Kumagai and Oba) uses a static permittivity of 10.9 to 13.5 by axis, from our DFT code's perturbation theory with r²SCAN. That functional gives this crystal a direct gap of only 0.43 eV, so the permittivity is a rough one, from a coarse k-mesh that avoids the points of high symmetry. Of two sites it is on the one that is lowest at a charge of +4, by 0.07 eV in PBEsol. Its other charges were started only there, and on another site its levels may differ.", "VASP then ran DD-RSH-CAM on three of the defect's structures and on the perfect cell, with the atoms held. Those are the states that were stable in r²SCAN or might become so, and the hybrid hasn't tested any other charge. The valence-band top is the perfect cell's highest level, moved by r²SCAN's step from its k-point to the true top, and the gap of 1.5 eV is DD-RSH-CAM's by our DFT code. DD-RSH-CAM's share of exact exchange falls from 100% at short range to 9% at long range, which is the inverse of the crystal's electronic permittivity, and is half way between at 0.4 Å. In our tests DD-RSH-CAM gives Cu₂O its measured gap, but makes those of CuCl, CuBr and CuI 0.5 to 0.8 eV too wide.", "As the Fermi level rises through the gap, the defect's charge goes from +1 to 0. (+1/0) isn't settled: at a charge of 0, a further electron may well be held like the one before it, but this method can't show by how much. It isn't known whether the defect can turn negative.", "Counting from the valence-band top, the study from r²SCAN's energies, in HSE06's gap of 1.2 eV, has (+1/0) not settled.", "At a charge of +1, with five unpaired electrons and 97% of the atoms' spin on one Mn, it has 4 S at 2.37 to 2.45 Å, where Cu had 4 S at 2.28 Å.", "These further numbers aren't settled. By DD-RSH-CAM's own states, at +1, 0 and −1, (+1/0) lies 0.21 eV inside the conduction band. The energy of so spread an electron depends on the cell. At its one k-point, the perfect crystal's lowest empty level lies 0.44 eV above the conduction-band bottom, and the electron gains up to 0.17 eV by exchange with itself."]}, "run_times": {"this_property": ["Our DFT code, r²SCAN DFPT permittivity and Born charges with their ground state (12 atoms, 192 k-points, further k-points of its own for the field's response): 94 s on 16 vCPUs (AMD EPYC).", "Our DFT code, RPA@r²SCAN dielectric matrix at one q-point with its ground state (12 atoms, 3 k-points, 915 empty bands, 150 eV screening cutoff): 23 s on 16 vCPUs (AMD EPYC).", "Our DFT code, DD-RSH-CAM single point (12 atoms, 80 k-points): 1.7 min on 16 vCPUs (AMD EPYC).", "Our DFT code, DD-RSH-CAM's screened stand-in single point with band energies (12 atoms, 80 k-points, bands at 3 k-points): 3.8 min on 16 vCPUs (AMD EPYC).", "Our DFT code, r²SCAN single point (12 atoms, 36 k-points): 11 s on 4 vCPUs (AMD EPYC).", "Our DFT code, HSE06 single point with band energies (12 atoms, 80 k-points, bands at 3 k-points): 2.4 min on 16 vCPUs (AMD EPYC).", "Our DFT code, r²SCAN single point with band energies (12 atoms, 100 k-points, bands at 4 k-points): 19 s on 4 vCPUs (AMD EPYC).", "Our DFT code, r²SCAN DFPT permittivity and Born charges with their ground state (12 atoms, 36 k-points): 2.9 min on 16 vCPUs (AMD EPYC).", "Our DFT code, r²SCAN DFPT Γ-point phonons with their ground state (12 atoms, 36 k-points): 16 min on 16 vCPUs (AMD EPYC).", "pydefect, finite-size charge corrections, 38 runs: 2 to 4 s each on 4 vCPUs, summing to 1.8 min.", "Its runs, timed or not, include those on the perfect crystal, and the semilocal search for the defect's structures."]}}